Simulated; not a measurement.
{"formula": "BaVTe3", "space_group": "Cmc2_1", "property": "relaxed structure and formation energy", "method": {"name": "r²SCAN+rVV10", "program": "dft"}, "notes": ["A learned potential took the relaxation's first steps, and DFT finished it. No distortion of lower symmetry was looked for, except any that an order of spins or orbitals brings, so the crystal may be unstable against one.", "The values with spin–orbit coupling rest on a further run, with no atom moved and the spins started along c. All the others leave it out.", "The hull is built from a list of measured and predicted phases of these elements, in the same method. Most of those were relaxed by a learned potential and then loosely by DFT, which in a few left the potential's cell as it was.", "In our tests the cohesive energies of 22 transition metals missed by 0.4 eV per atom on average, and a compound carries its elements' errors in proportion.", "The states at the Fermi level are averaged over about 0.1 eV.", "A label such as Te1 counts that element's sites, in the structure's order.", "The formation energy is relative to bcc Ba, bcc V and trigonal Te.", "r²SCAN+rVV10 can give a metal moments that are too large, or that the real one lacks, and can choose the wrong order."], "values": {"formation_energy_eV_per_atom": -1.049, "energy_above_hull_meV_per_atom": 125, "cohesive_energy_eV_per_atom": 3.98, "band_gap_eV": 0.0, "states_at_fermi_level_per_eV_per_atom": 0.3, "unenhanced_sommerfeld_coefficient_mJ_per_K2_per_mol_of_atoms": 0.72, "density_g_per_cm3": 6.14, "volume_Å3_per_atom": 30.87, "magnetic_order": "ferromagnetic", "kind_of_order_is_decided_in_this_method": true, "net_moment_μB_per_formula_unit": 1.05, "formation_energy_with_spin_orbit_eV_per_atom": -1.05, "band_gap_with_spin_orbit_eV": 0.0, "states_at_fermi_level_with_spin_orbit_per_eV_per_atom": 0.36, "dimensions_of_bonding": 3, "is_polar": true, "nearest_neighbours_Å": {"V–Te": 2.6, "Ba–Te": 3.66}, "neighbours": {"Ba": "12 Te at 3.66 to 3.95 Å [BaTe₁₂ anticuboctahedron]", "V": "6 Te at 2.60 to 2.84 Å and 2 V at 3.17 Å [VTe₆ octahedron, angles 80 to 99°]", "Te1": "2 V at 2.60 and 2.84 Å (71° apart) and 4 Ba (1 at 3.66, 2 at 3.84 and 1 at 3.95 Å)", "Te2": "2 V at 2.70 and 2.79 Å (70° apart) and 4 Ba at 3.72 to 3.83 Å"}, "lowest_mixture_of_other_formulas": [{"formula": "VTe2", "space_group": "Pa-3", "share_of_atoms": 0.6, "formation_energy_eV_per_atom": -0.547, "structure_is_by_analogy": true}, {"formula": "BaTe", "space_group": "Fm-3m", "share_of_atoms": 0.4, "formation_energy_eV_per_atom": -2.114, "structure_is_from": "the Materials Project"}], "energy_above_that_mixture_meV_per_atom": 125}, "structure": {"cell": {"a": 7.673, "b": 12.842, "c": 6.266}, "sites": [["Ba", "4a", 0, 0.1601, 0], ["V", "4a", 0, 0.4803, 0.2563], ["Te", "4a", 0, 0.328, 0.5288], ["Te", "8b", 0.248, 0.0885, 0.4897]], "relaxed_in": "r²SCAN+rVV10", "before_relaxation": {"source": "a guess, made by putting other elements into another crystal's structure, and relaxing or resizing it with learned potentials", "space_group": "Cmc2_1", "cell": {"a": 7.564, "b": 13.143, "c": 6.335}, "sites": [["Ba", "4a", 0, 0.1616, 0], ["V", "4a", 0, 0.4763, 0.266], ["Te", "4a", 0, 0.3301, 0.5312], ["Te", "8b", 0.2493, 0.0871, 0.4883]]}}, "notes_on_the_results": {"notes": ["Through its 12 Te, Ba shares faces with 8 Ba and 6 V, and corners with 6 Ba and 6 V. Through its 6 Te, V shares faces with 6 Ba and 2 V, and corners with 6 Ba.", "Another structure of this formula, one built by analogy with a form of BaVS₃, in space group C222_1, lies 1 meV per atom above the crystal, which counts as a tie, and has nearly the same volume.", "The relaxed crystal is itself among the listed phases, one built by analogy with a form of BaVS₃."], "on_the_method": {"known_error": "On compounds with a large volume per atom in our tests, it missed measured formation enthalpies by 0.06 eV per atom and volumes by 1.7% on average. Its competing phases and elements may have used any of our builds. Put on one zero, their energies agreed within 0.13 meV per atom in nine of ten, but about one magnetic run in fifty ended in another state."}}, "run_times": {"relaxation_and_ground_state": ["The learned potential PET-OMat, first guess at the structure, which DFT may not use (10 atoms): 8 s on 4 vCPUs (AMD EPYC).", "r²SCAN+rVV10 single point, 3 runs (10 atoms): from 24 s (96 k-points, light settings) to 38 s (96 k-points, spin-polarised, light settings) on 4 vCPUs (Intel Xeon), summing to 90 s.", "r²SCAN+rVV10 single point, 14 runs (spin-polarised): from 10 s (10 atoms, 192 k-points, light settings) to 59 s (40 atoms, 48 k-points, light settings) on 16 vCPUs, summing to 6.8 min.", "r²SCAN+rVV10 relaxation, 3 runs (spin-polarised, 7 steps): from 44 s (10 atoms, 120 k-points) to 63 s (20 atoms, 60 k-points) on 16 vCPUs, summing to 2.6 min.", "r²SCAN+rVV10 single point with band energies (10 atoms, 288 k-points, bands at 151 k-points, spin-polarised): 65 s on 16 vCPUs (Intel Xeon).", "r²SCAN+rVV10 single point with density of states (10 atoms, 64 k-points, 512-point k-mesh for the density of states, spin-polarised): 42 s on 16 vCPUs (Intel Xeon).", "r²SCAN+rVV10+SOC single point with density of states (10 atoms, 64 k-points, 512-point k-mesh for the density of states): 39 s on 16 vCPUs (AMD EPYC).", "Together these used 3.3 vCPU-hours."]}}